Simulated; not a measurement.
{"formula": "Mg6PdPt2", "space_group": "P-3m1", "property": "Bader charges", "method": {"name": "r²SCAN, with Bader's analysis of the density", "program": "our DFT code", "known_error": "In our tests on over 100 crystals, our DFT code's and VASP's mean charges of an element differed by 0.01 e in the median, and by about 0.3 e at most, in perchlorates, where our DFT code's match a calculation with all the electrons."}, "notes": ["Sites are numbered by element in the order of the structure's list, and are given only where an element's atoms differ by 0.05 e or more.", "A Bader charge is not an oxidation state: in a salt it's usually smaller, and in an alloy it also counts how the atoms share the space.", "Our own script averages the atoms' charges, and gives any maximum of the density on a bond between two like atoms of a non-metal or metalloid to those atoms.", "Electrons between the atoms, as in an electride, count as an atom's unless the density has a maximum there.", "The values leave out spin–orbit coupling."], "values": {"mean_charges_e": {"Mg": 1.51, "Pd": -1.71, "Pt": -3.69}, "charges_of_unlike_sites_e": {"Mg1": 1.5, "Mg2": 1.58, "Mg3": 1.47}, "mean_basin_volumes_Å3": {"Mg": 6.4, "Pd": 27.3, "Pt": 44.2}}, "structure": {"cell": {"a": 4.574, "c": 8.51}, "sites": [["Mg", "2c", 0, 0, 0.2996], ["Mg", "2d", "1/3", "2/3", 0.0886], ["Mg", "2d", "1/3", "2/3", 0.4344], ["Pd", "1a", 0, 0, 0], ["Pt", "2d", "1/3", "2/3", 0.7536]], "relaxed_in": "r²SCAN", "starting_structure": "a calculated one from the Alexandria database"}, "ground_state": {"method": "r²SCAN", "program": "our DFT code", "energy_above_hull_meV_per_atom": 59, "magnetic_order": "none"}, "run_times": {"this_property": ["Our DFT code, r²SCAN single point with Bader charges (9 atoms, 726 k-points): 26 s on 4 vCPUs (Intel Xeon)."]}}